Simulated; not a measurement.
{"series": "Ti(C2H4)Br3*, on the clean faces of conductors", "what_changes": "the face", "about": "These values are gathered from the members' own records, and the series may have further members that aren't given here. A pair of members is compared in the methods that have both. The methods disagree on it if two put it in opposite orders, each by more than any stated margin, and it's otherwise too close to tell if one is within that margin. Signs are counted likewise. A percentage is null where the mean size is within the margin. Agreement between methods doesn't show that they're right.", "quantities": [{"quantity": "the energy of Ti(solid) + 3 HBr(g) + 2 CH4(g) → Ti(C2H4)Br3* + 3.5 H2(g), in eV", "methods_and_checks": ["Plane-wave PAW DFT. rev-vdW-DF2 made the structures and vibrations, from starts that learned potentials proposed, and r²SCAN+rVV10, optB88-vdW and RPBE are single points on those structures. optB88-vdW is close kin to rev-vdW-DF2, so their agreement shows little, and RPBE has no dispersion, so it binds large fragments too weakly. A star marks what is adsorbed. Each fragment is alone in its cell on a clean face, where a film that grows is crowded and rough. Energies are electronic, with no zero-point energy unless they say so. Against 9 binding energies of H, O and small molecules on Ru, Rh and Ir, derived from measurements, the mean absolute error was 0.33 eV (29% of the mean size) in rev-vdW-DF2, 0.49 (43%) in r²SCAN+rVV10, 0.33 (29%) in optB88-vdW and 0.29 (25%) in RPBE. In rev-vdW-DF2, all of them were too strong. RPBE's error is mostly that of NH₃ and two alkanes, which it binds too weakly or not at all. In rev-vdW-DF2, 7 differences between them of over 0.2 eV (0.61 on average) were 25% off, and 100% had the right sign. So rev-vdW-DF2 missed our pass mark (0.2 eV and 25%, with differences under 50% off and 85% right in sign). Trends between faces are barely tested. No measured case had a halogen, a precursor or a large ligand, or was on Mo or a compound. In all 26 whole reactions that were checked against tabulated enthalpies (of metal halides, carbonyls and RuO₄), all four methods put the way from the gaseous precursor to the film too far uphill, by a mean 1.6 to 1.9 eV a molecule (47% to 57% of the mean size). Their spread doesn't show this error, and how it's shared among the steps is unknown."], "members": [{"member": "Al₃Ti(110)", "rev-vdW-DF2": -4.01, "r²SCAN+rVV10": -4.2, "optB88-vdW": -4.26, "RPBE": -2.23}, {"member": "γ-TiAl(110)", "rev-vdW-DF2": -3.97, "r²SCAN+rVV10": -4.18, "optB88-vdW": -4.25, "RPBE": -2.26}], "agreement": {"margin": 0.05, "all methods but RPBE": {"on_each_member's_sign": {"agree": 2, "disagree": 0}, "on_each_pair's_order": {"agree": 0, "disagree": 0, "too_close_to_tell": 1}}, "all methods": {"on_each_member's_sign": {"agree": 2, "disagree": 0}, "on_each_pair's_order": {"agree": 0, "disagree": 0, "too_close_to_tell": 1}}, "r²SCAN+rVV10 against rev-vdW-DF2": {"on_each_member's_sign": {"agree": 2, "disagree": 0}, "on_each_pair's_order": {"agree": 0, "disagree": 0, "too_close_to_tell": 1}, "mean_difference": -0.2, "mean_absolute_difference_as_percent_of_the_mean_size": 5.0, "mean_absolute_difference_in_changes_between_members_as_percent_of_their_mean_size": null}, "optB88-vdW against rev-vdW-DF2": {"on_each_member's_sign": {"agree": 2, "disagree": 0}, "on_each_pair's_order": {"agree": 0, "disagree": 0, "too_close_to_tell": 1}, "mean_difference": -0.265, "mean_absolute_difference_as_percent_of_the_mean_size": 6.6, "mean_absolute_difference_in_changes_between_members_as_percent_of_their_mean_size": null}, "RPBE against rev-vdW-DF2": {"on_each_member's_sign": {"agree": 2, "disagree": 0}, "on_each_pair's_order": {"agree": 0, "disagree": 0, "too_close_to_tell": 1}, "mean_difference": 1.75, "mean_absolute_difference_as_percent_of_the_mean_size": 43.7, "mean_absolute_difference_in_changes_between_members_as_percent_of_their_mean_size": null}}}]}